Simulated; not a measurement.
{"formula": "Ba4SmRu3O12", "space_group": "Cm", "property": "Mössbauer parameters", "of": {"nucleus": "99Ru"}, "method": {"name": "r²SCAN", "program": "our DFT code", "known_error": "In our tests its isomer shifts missed 11 measured ones by 0.06 mm/s on average, of a range of 1.9."}, "notes": ["The parameters are for atoms at rest. Velocities are for the γ ray of 89.4 keV. The coupling is eQVzz, for the excited level's tabulated quadrupole moment Q of +231 mb (Stone, IAEA, INDC(NDS)-0833, 2021). A site's number counts its element's sites in the structure's order.", "The hyperfine field rests on the calculated magnetic order, leaves out its orbital and dipolar parts, which can be as large, and isn't given as a value. In our tests on two oxides, with parallel spins, it was 0.9 and 2.9 times the measured one.", "The isomer shift is against Ru metal, from the density at the nucleus by a straight line that is fitted to the measured shifts of 11 sites. Four of those are complex ions, which we calculated in salts of our own choice. We haven't compared this nucleus's calculated couplings with measured ones. Any hyperfine field from the 4f moments of Sm is left out.", "The gradients are those of the magnetic state, whose order, uneven filling of the orbitals or slight distortion can give a site a gradient or an asymmetry that the structure's symmetry forbids.", "The gradient at Ru depends on how its open d shell is filled, which spin–orbit coupling, left out here, can change. In our tests on four salts of Fe with nearly degenerate d orbitals, the splittings were mostly 1.6 to 3 times too large.", "The remaining notes are on the crystal's structure and ground state.", "The crystal's structure is within 0.1 Å of space group C2/m.", "Sm is calculated as trivalent, with its 4f electrons held in the core, so their moment and levels are left out. Its PAW file is pslibrary's, regenerated with an added f projector that was set by agreement with VASP.", "Sm's empty 4f level may really lie below the conduction band, and narrow the gap.", "r²SCAN can choose the wrong magnetic order, or give one to a crystal that really has none."], "caution": "The crystal's structure or ground state is in some doubt; see the notes after the results.", "values": {"sites": {"Ru1": {"isomer_shift_mm_per_s": -0.02, "quadrupole_coupling_mm_per_s": -0.48, "Vzz_1e21_V_per_m2": -6.16, "asymmetry": 0.0, "Vzz_axis": "at 58° to its shortest bond (to O)", "contact_hyperfine_field_T": null}, "Ru2": {"isomer_shift_mm_per_s": -0.02, "quadrupole_coupling_mm_per_s": -0.47, "Vzz_1e21_V_per_m2": -6.01, "asymmetry": 0, "Vzz_axis": "at 58° to its shortest bond (to O)", "contact_hyperfine_field_T": null}, "Ru3": {"isomer_shift_mm_per_s": -0.27, "quadrupole_coupling_mm_per_s": -1.17, "Vzz_1e21_V_per_m2": -15.0, "asymmetry": 0.53, "Vzz_axis": "at 66° to its shortest bond (to O)", "contact_hyperfine_field_T": null}, "Ru4": {"isomer_shift_mm_per_s": -0.04, "quadrupole_coupling_mm_per_s": -0.59, "Vzz_1e21_V_per_m2": -7.59, "asymmetry": 0.0, "Vzz_axis": "at 64° to its shortest bond (to O)", "contact_hyperfine_field_T": null}, "Ru5": {"isomer_shift_mm_per_s": -0.02, "quadrupole_coupling_mm_per_s": -0.47, "Vzz_1e21_V_per_m2": -6.01, "asymmetry": 0.0, "Vzz_axis": "at 58° to its shortest bond (to O)", "contact_hyperfine_field_T": null}, "Ru6": {"isomer_shift_mm_per_s": -0.28, "quadrupole_coupling_mm_per_s": -1.17, "Vzz_1e21_V_per_m2": -15.1, "asymmetry": 0.53, "Vzz_axis": "at 66° to its shortest bond (to O)", "contact_hyperfine_field_T": null}, "Ru7": {"isomer_shift_mm_per_s": -0.04, "quadrupole_coupling_mm_per_s": -0.59, "Vzz_1e21_V_per_m2": -7.59, "asymmetry": 0.0, "Vzz_axis": "at 64° to its shortest bond (to O)", "contact_hyperfine_field_T": null}, "Ru8": {"isomer_shift_mm_per_s": -0.04, "quadrupole_coupling_mm_per_s": -0.58, "Vzz_1e21_V_per_m2": -7.44, "asymmetry": 0.0, "Vzz_axis": "at 64° to its shortest bond (to O)", "contact_hyperfine_field_T": null}, "Ru9": {"isomer_shift_mm_per_s": -0.27, "quadrupole_coupling_mm_per_s": -1.17, "Vzz_1e21_V_per_m2": -15.1, "asymmetry": 0.53, "Vzz_axis": "at 66° to its shortest bond (to O)", "contact_hyperfine_field_T": null}}, "mean_isomer_shift_mm_per_s": -0.11}, "structure": {"cell": {"a": 10.229, "b": 5.937, "c": 29.368, "beta": 91.97}, "sites": [["Ba", "2a", 0, 0, 0], ["Ba", "2a", 0.0006, 0, 0.7379], ["Ba", "2a", 0.0041, 0, 0.5872], ["Ba", "2a", 0.3273, 0, 0.8185], ["Ba", "2a", 0.3309, 0, 0.4059], ["Ba", "2a", 0.3334, 0, 0.6667], ["Ba", "2a", 0.3372, 0, 0.254], ["Ba", "2a", 0.6603, 0, 0.4853], ["Ba", "2a", 0.6636, 0, 0.3346], ["Ba", "2a", 0.6672, 0, 0.0712], ["Ba", "2a", 0.6709, 0, 0.9205], ["Ba", "2a", 0.9937, 0, 0.1519], ["Sm", "2a", 0.3322, 0, 0.5362], ["Sm", "2a", 0.6655, 0, 0.2029], ["Sm", "2a", 0.9993, 0, 0.8695], ["Ru", "2a", 0.0076, 0, 0.2836], ["Ru", "2a", 0.3233, 0, 0.1221], ["Ru", "2a", 0.3328, 0, 0.0358], ["Ru", "2a", 0.3414, 0, 0.9504], ["Ru", "2a", 0.657, 0, 0.7888], ["Ru", "2a", 0.6662, 0, 0.7024], ["Ru", "2a", 0.6744, 0, 0.6171], ["Ru", "2a", 0.99, 0, 0.4552], ["Ru", "2a", 0.9982, 0, 0.3699], ["O", "2a", 0.1349, 0, 0.4982], ["O", "2a", 0.1548, 0, 0.3322], ["O", "2a", 0.1762, 0, 0.0734], ["O", "2a", 0.1968, 0, 0.9073], ["O", "2a", 0.4674, 0, 0.1652], ["O", "2a", 0.4915, 0, 0.9989], ["O", "2a", 0.5096, 0, 0.7401], ["O", "2a", 0.5296, 0, 0.5741], ["O", "2a", 0.8014, 0, 0.8318], ["O", "2a", 0.8247, 0, 0.6655], ["O", "2a", 0.8396, 0, 0.4068], ["O", "2a", 0.8635, 0, 0.2404], ["O", "4b", 0.0687, 0.2659, 0.8206], ["O", "4b", 0.0748, 0.2321, 0.4144], ["O", "4b", 0.0896, 0.268, 0.6579], ["O", "4b", 0.096, 0.2341, 0.2517], ["O", "4b", 0.2349, 0.2342, 0.1539], ["O", "4b", 0.2394, 0.2678, 0.7477], ["O", "4b", 0.2564, 0.2319, 0.9912], ["O", "4b", 0.2626, 0.2653, 0.5853], ["O", "4b", 0.4018, 0.2652, 0.487], ["O", "4b", 0.4059, 0.2321, 0.0811], ["O", "4b", 0.4251, 0.2679, 0.3246], ["O", "4b", 0.4297, 0.2349, 0.9187]], "relaxed_in": "r²SCAN", "starting_structure": "a calculated one from the Materials Project"}, "ground_state": {"method": "r²SCAN", "program": "our DFT code", "energy_above_hull_meV_per_atom": 4, "magnetic_order_without_4f_moments": "antiferromagnetic"}, "notes_on_the_results": {"notes": ["At Ru1 the calculation gives a contact hyperfine field of size 39.8 T.", "At Ru2 the calculation gives a contact hyperfine field of size 39.8 T.", "At Ru3 the calculation gives a contact hyperfine field of size 19.2 T.", "At Ru4 the calculation gives a contact hyperfine field of size 39.8 T.", "At Ru5 the calculation gives a contact hyperfine field of size 39.8 T.", "At Ru6 the calculation gives a contact hyperfine field of size 19.2 T.", "At Ru7 the calculation gives a contact hyperfine field of size 39.8 T.", "At Ru8 the calculation gives a contact hyperfine field of size 39.8 T.", "At Ru9 the calculation gives a contact hyperfine field of size 19.0 T.", "By Löwdin's projections, Ru3's d orbitals hold 6.37 electrons, and dxy + dx²−y² − (dxz + dyz)/2 − dz² is −0.42, with z along the axis of Vzz; Ru6's d orbitals hold 6.37 electrons, and dxy + dx²−y² − (dxz + dyz)/2 − dz² is −0.42, with z along the axis of Vzz; Ru9's d orbitals hold 6.37 electrons, and dxy + dx²−y² − (dxz + dyz)/2 − dz² is −0.42, with z along the axis of Vzz. These counts move charge from anions to cations, so they compare only between sites with like neighbours, and to about 0.03 electron. A positive imbalance makes Vzz more positive, but uneven p orbitals, which aren't counted, often outweigh it.", "The remaining notes are on the crystal's structure and ground state.", "The crystal's relaxation began in space group C2/m with 60 atoms in the primitive cell, and didn't keep that symmetry.", "Without a U, the gap in r²SCAN of a compound with moments on an open d shell can be several times too narrow.", "The ground state leaves out spin–orbit coupling, which is strong on Ru, and can change or remove the moments, and with them the order and any gap."]}, "run_times": {"this_property": ["Our DFT code, r²SCAN single point with electric field gradients (120 atoms, 48 k-points, spin-polarised): 37 min on 32 vCPUs (Intel Xeon).", "Our DFT code, r²SCAN single point (120 atoms, 48 k-points, spin-polarised): 33 min on 32 vCPUs (AMD EPYC).", "Together these used 38 vCPU-hours."]}}